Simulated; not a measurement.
{"formula": "Ti3InN", "space_group": "C2/m", "property": "optical response and colour of a metal", "method": {"name": "r²SCAN", "program": "dft", "known_error": "In our tests on 21 metals, its reflectance near 633 nm missed the measured one by 4 percentage points in the median, but by 19 to 28 in copper, TiN and AuAl₂, and in an earlier test by 38 in VN."}, "notes": ["The spectrum is that of independent particles, without local fields or spin–orbit coupling. The free electrons' damping isn't calculated, but taken as 0.1 eV. The transitions between bands are smeared by 0.1 eV, and their lifetimes, which would smooth peaks and dips, are left out.", "A reflectance is a flat surface's at normal incidence, and the colour is that of its mirror reflection in daylight. They and ε are means over polarisations. The film is free-standing and has that mean ε, and the sunlight is AM1.5G. The sphere is far smaller than the wavelength, and a value for a range is a mean over photon energy.", "The lowest plasmon is taken as the first energy at which ε₁ rises through zero with an ε₂ under 2, or under 5 if that zero is sharp. The strongest peak of energy loss can lie far higher. Over 8 eV ε₁ often grazes zero, so the plasmon can be many eV wide, and another zero could have counted. Its energy hasn't been tested against measurement."], "caution": "The crystal's structure or ground state is in some doubt; see the notes after the results.", "values": {"unscreened_plasma_energy_of_free_electrons_eV": 2.35, "least_unscreened_plasma_energy_over_polarisations_eV": 2.06, "polarisation_of_plasmon_and_onset": "in the direction in which the crystal conducts best", "lowest_plasmon_eV": 14.25, "interband_onset_eV": null, "reflectance_percent": {"450 nm": 49, "550 nm": 53, "633 nm": 54, "650 nm": 54}, "permittivity_at_633_nm": {"ε1": 1.3, "ε2": 22}, "interband_ε2": {"0.5 eV": 51, "0.75 eV": 44, "1 eV": 34, "1.25 eV": 29, "1.5 eV": 25, "2 eV": 21, "3 eV": 12, "5 eV": 9.9}, "colour_CIELAB": {"L*": 78, "a*": -1, "b*": 4, "C*": 4}, "sunlight_absorbed_by_an_opaque_piece_percent": 45, "daylight_through_a_10_nm_film_percent": 23, "width_of_hyperbolic_range_eV": 0.0, "absorption_of_a_small_sphere_in_water_um2_per_um3": {"400 to 700 nm": 16, "700 to 1350 nm": 5.0}, "mean_interband_ε2_from_800_to_2500_nm": 35}, "structure": {"cell": {"a": 9.877, "b": 4.147, "c": 8.098, "beta": 115.19}, "sites": [["Ti", "4i", 0.1107, 0, 0.1826], ["Ti", "4i", 0.1327, 0, 0.6836], ["Ti", "4i", 0.3536, 0, 0.0544], ["In", "4i", 0.386, 0, 0.5716], ["N", "4i", 0.1206, 0, 0.9318]], "relaxed_in": "r²SCAN", "starting_structure": "a calculated one from the Alexandria database"}, "ground_state": {"method": "r²SCAN", "program": "dft", "energy_above_hull_meV_per_atom": 58, "magnetic_order": "none"}, "notes_on_the_results": {"notes": ["The free electrons' plasma energy is 2.35 eV (2.6 at 7° from c, 2.3 nearly perpendicular to the bc plane and 2.1 along b). The plasmon is given for light polarised in the direction in which the crystal conducts best. That polarisation's ε₁ first rises through zero at 1.18 eV, but with an ε₂ of 27 that is too damped to count as a plasmon. The lowest zero that is sharp, or has little loss, is the plasmon at 14.25 eV.", "For light polarised in the direction in which the crystal conducts best, the ε₂ of the transitions between bands is already over 1 at 0.3 eV, the lowest energy that is looked at, so no onset is given. A clear window, in which it stays under 1 just above the plasmon, is looked for only where the plasmon lies under 5 eV.", "At 633 nm, by axis, ε is −1.3 + 22i at 27° from a, 1.7 + 21i at 52° from c and 3.5 + 22i along b. Depending on the polarisation, the reflectance runs from 53 to 56%, a contrast of 3 points.", "The absorption of a small sphere of it in water has no strong, clear peak between 0.5 and 5 eV, but rises to 46 μm² per μm³ by 5 eV. The sphere's plasmon needs ε₁ near −3.5 and a small ε₂.", "From 0.35 eV to 1.23 eV, ε₁ is negative for one polarisation and positive for another, and that is the widest of several such stretches. But to count as hyperbolic it has to be larger in size than ε₂ in both, and no such range is 0.05 eV wide. Within that stretch it comes nearest at 0.49 eV, where ε is −23 + 71i nearly perpendicular to the ab plane and 13 + 43i along b.", "The remaining notes are on the crystal's structure and ground state.", "The crystal lies 58 meV per atom above another structure of this formula, one from OQMD in space group Cmcm.", "Another structure of this formula, one from the Materials Project in space group Pm-3m, lies 25 meV per atom below the crystal."]}, "run_times": {"this_property": ["r²SCAN single point with independent-particle optics (10 atoms, 432 k-points, 216-point k-mesh for the optics, 132 bands, k·p interpolation between the k-points): 46 s on 16 vCPUs (AMD EPYC)."]}}